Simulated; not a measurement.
{"formula": "BaIn4", "space_group": "I4/mmm", "property": "Seebeck coefficient against doping and temperature", "of": {"carriers": "holes"}, "method": {"name": "Boltzmann equation at a constant relaxation time, on HSE06's bands with spin–orbit coupling, as our own script fitted them to its levels and r²SCAN's", "program": "The DFT code and BoltzTraP2 26.3.1", "known_error": "In our tests on five undoped semimetals at 300 K, it had the wrong sign in two, and missed the measured coefficients by 8 to 79 μV/K, while it gave another, Fe₂VAl, a false gap of about 1 eV. In later tests with the DFT code on ScAs and WSi₂, whose bands overlap by over 1 eV, it had the right signs, and missed their small coefficients by up to 7 μV/K. Our only test on a doped crystal whose bands overlap by over 0.1 eV in r²SCAN was Cu₃SbSe₄, which is really a semiconductor, and there it missed measured coefficients by up to 370 μV/K."}, "notes": ["Each mass is that of one parabolic band with as many holes and the same conductivity or Seebeck coefficient. Those are of the holes alone, and count the undoped crystal's own among them.", "The values without an axis are for grains of all orientations side by side.", "While one sign of carrier conducts, the coefficient depends on how the relaxation time changes with energy, and not on its length. The second set of values has scattering in proportion to the density of states, which in doped crystals missed measurements by more, nearly always falling short, and sometimes had the wrong sign. Among undoped semimetals it had the measured sign in CoSi, NbP, NbAs, TaAs and ScAs, but on r²SCAN's bands not in Fe₂VAl.", "Doping only moves the Fermi level in the static crystal's bands, which is crude at 10²¹ per cm³. Phonon drag and polarons are left out, and whether the crystal can be so doped or so heated isn't calculated."], "caution": "Some of these results are doubtful; see the notes after them.", "structure": {"cell": {"a": 5.006, "c": 12.103}, "sites": [["Ba", "2a", 0, 0, 0], ["In", "4d", 0, 0.5, 0.25], ["In", "4e", 0, 0, 0.3828]], "relaxed_in": "r²SCAN", "starting_structure": "a calculated one from the Materials Project"}, "values": {"seebeck_coefficient_microvolt_per_K": null}, "ground_state": {"method": "r²SCAN", "program": "dft", "energy_above_hull_meV_per_atom": 0, "magnetic_order": "none"}, "notes_on_the_results": {"notes": ["The interpolation misses further points by about 30 meV, which is more than our check allows. So the figures are only a guide, and aren't counted as this crystal's values.", "The bands are r²SCAN's, corrected by a fit to HSE06's own levels at 66 k-points. Near the edges the fit misses a point that is left out of it by about 15 meV, on average.", "The bands have an overlap of 1.15 eV, against an overlap of 1.09 eV in r²SCAN with spin–orbit coupling. A narrow gap or an overlap can change much with the method, and these results with it.", "Within 0.3 eV of their top, the valence bands have maxima at a point near k = (0.07, 0.07, 0.9) (8 valleys). Here k is in the reciprocal axes of the conventional cell. Near the conduction band's bottom the fit misses one of HSE06's own levels by 26 meV. Valleys with a barrier of under 15 meV between them count as one.", "BoltzTraP2 interpolated the bands from 696 k-points that symmetry leaves distinct, and misses further points in and around the overlap by about 30 meV.", "If the real crystal has a gap, even HSE06 may leave it too narrow or closed, since the structure was relaxed without one, which can move the bonds that set it.", "The undoped crystal's own electrons and holes change the coefficient by 10 μV/K or more up to 10²¹ per cm³ at 300 K, up to 10²¹ at 600 K and up to 10²¹ at 900 K, and the second set's often at heavier doping and lower temperature too. Those values, of which some even have their sign reversed, hang on the overlap, and on giving electrons and holes the same relaxation time.", "The undoped values hang on the overlap, and the coefficient above all on the assumption that electrons and holes have the same relaxation time. At 300 and 600 K the two sets disagree even in its sign, so the bands alone don't settle it.", "The highest power factor is sought among the dopings of 10¹⁷ to 10²¹ per cm³ that give the coefficient the carriers' own sign, and leave the Fermi level within 0.5 eV of the overlap. At 900 K it is still rising at one of those limits. At 300, 600 and 900 K its coefficient is under 100 μV/K in size, so the carriers' own conduction of heat would leave a poor thermoelectric.", "The remaining notes are on the crystal's structure and ground state.", "Learned potentials relaxed some other structures of this formula and put them higher, and DFT didn't calculate them, so one may still be lower."]}, "run_times": {"this_property": ["r²SCAN+SOC single point with band energies, 9 runs (5 atoms, 400 k-points): from 8 s (bands at 12 k-points) to 40 s (bands at 132 k-points) on 16 vCPUs, summing to 2.7 min.", "Gaussian-process model of a hybrid's correction to the bands, 5 runs: 1 to 2 s each on 4 vCPUs, summing to 9 s.", "HSE06+SOC single point with band energies, 4 runs (5 atoms, 75 k-points, light settings): from 5.4 min (bands at 12 k-points) to 8.4 min (bands at 18 k-points) on 16 vCPUs (AMD EPYC), summing to 25 min.", "BoltzTraP2, band interpolation and Boltzmann transport (5 atoms, 7 bands, 696 irreducible k-points): 18 s on 4 vCPUs (Intel Xeon).", "BoltzTraP2, band interpolation and search for valleys (5 atoms, 7 bands, 696 irreducible k-points): 15 s on 4 vCPUs (Intel Xeon).", "Together these used 7.4 vCPU-hours."]}}